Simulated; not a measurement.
{"formula": "ZnGeP2", "space_group": "I-42d", "property": "large polarons", "method": {"name": "r²SCAN, by Fröhlich's model and Feynman's solution of it, from the band masses, the Born charges and the vibrations at Γ", "program": "dft", "known_error": "In our tests on six simple semiconductors and halides, the electrons' coupling lay within 20% of the value that follows from measurements in five (listed by Devreese, arXiv:cond-mat/0004497) and was half of it in CuCl (whose measured phonon we took from memory), and holes, edges of d or f bands and compounds of Pb, Bi or Po weren't tested."}, "notes": ["Masses are in electron masses, at the polar phonons' energy from each band edge, and α is the Fröhlich coupling. The model leaves out short-range forces, which can trap a carrier whatever its α.", "Here k is in the reciprocal vectors of the cell that is given.", "The remaining notes are on the crystal's structure and ground state.", "The gap in r²SCAN is typically 20 to 30% too narrow, by our tests."], "caution": "Some of these results are doubtful; see the notes after them.", "structure": {"cell": {"a": 5.447, "c": 10.73}, "sites": [["Zn", "4a", 0, 0, 0], ["Ge", "4b", 0, 0, 0.5], ["P", "8d", 0.2542, 0.25, 0.125]], "relaxed_in": "r²SCAN", "starting_structure": "a measured one from the Crystallography Open Database"}, "values": {"electron_frohlich_coupling": 0.138, "electron_polaron_binding_meV": 6.3, "electron_polaron_mass_m_e": 0.4, "hole_frohlich_coupling": 0.135, "hole_polaron_binding_meV": 6.2, "hole_polaron_mass_m_e": 0.39, "mean_longitudinal_polar_phonon_meV": 46}, "ground_state": {"method": "r²SCAN", "program": "dft", "energy_above_hull_meV_per_atom": 0, "magnetic_order": "none"}, "notes_on_the_results": {"notes": ["ε∞ is 10.57 and ε₀ is 12.2, and 1/ε∞ − 1/ε₀, as a mean over directions, is 0.0127. The longitudinal polar modes that screen most lie at about 46 meV.", "Electrons, at a point near k = (0.14, 0, 1): the conductivity mass is 0.39, and α uses ⟨√m⟩² = 0.40. Summed over the polar modes, α is 0.14, and with a mean phonon of 46 meV the length √(ħ/2mω) is 14.5 Å. The polaron is bound by 6.3 meV, and its mass is 0.40. By direction and band, the masses run from about 0.28 to 0.93 or more, so one mass stands for them only roughly.", "Holes, at Γ: the conductivity mass is 0.38, and α uses ⟨√m⟩² = 0.38. Summed over the polar modes, α is 0.13, and with a mean phonon of 46 meV the length √(ħ/2mω) is 14.8 Å. The polaron is bound by 6.2 meV, and its mass is 0.39. By direction and band, the masses run from about 0.13 to 0.75 or more, so one mass stands for them only roughly.", "Each band within 0.12 eV of an edge is calculated out to 0.4 Å⁻¹ from it, and interpolated smoothly between the calculated directions. The conductivity mass is from the carriers' mean squared speed in those bands, by Boltzmann's weights. Their kT is set to two fifths of the phonons' energy, so that a parabolic band's current would be carried at that energy.", "For the coupling and the range of masses, a band is taken as a parabola in each direction, which understates α and the polaron's mass where it flattens further out. Where it doesn't reach the phonons' energy, the parabola is fitted where it comes nearest to that, and is rough. In the coupling, a split-off band counts by its Boltzmann factor at 300 K, or is left out if it's over 0.04 eV away and flat in some direction. A polaron's mass is the conductivity mass times the factor that Feynman's whole solution gives for the ellipsoid that best fits its band.", "With so narrow a calculated gap, ε∞ and a light band's mass can be far off, and the polarons' values with them.", "The remaining notes are on the crystal's structure and ground state.", "Learned potentials relaxed some other structures of this formula and put them higher, and DFT didn't calculate them, so one may still be lower."]}, "run_times": {"this_property": ["r²SCAN DFPT Γ-point phonons, permittivity and Born charges with their ground state (8 atoms, 5×5×5 k-mesh, 6×6×6 k-mesh for the field's response in a reduced basis): 2.2 min on 16 vCPUs (Intel Xeon).", "r²SCAN single point with band energies, 7 runs (8 atoms, 75 k-points): from 4 s (bands at 1 k-point) to 48 s (bands at 169 k-points) on 4 vCPUs, summing to 95 s.", "Together these used 42 vCPU-minutes."]}}